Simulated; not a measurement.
{"formula": "C12H17N3O3", "space_group": "P-1", "property": "relaxed structure and formation energy", "method": {"name": "r²SCAN+rVV10", "program": "dft", "known_error": "On molecular and organic crystals with hydrogen in our tests, none with a Hubbard U, it put 14 formation energies 0.1 eV per atom below their measured enthalpies, and made volumes 5% too small, on average. Its competing phases and elements may have used any of our builds. Put on one zero, their energies agreed within 0.13 meV per atom in nine of ten, but about one magnetic run in fifty ended in another state."}, "notes": ["The hull is built from a list of measured and predicted phases of these elements, in the same method. Most of those were relaxed by a learned potential and then loosely by DFT, which in a few left the potential's cell as it was.", "The formation energy leaves out zero-point energy, which matters with so much hydrogen, and in our tests those of compounds rich in N–H bonds lay 0.06 to 0.19 eV per atom below their measured enthalpies.", "The cohesive energy is relative to free atoms, and not to free molecules.", "An organic compound can lie far above the hull and still keep, since its bonds change only over high barriers.", "The groups are judged by their atoms' distances, and leave out bonds to metals.", "A label such as C1 counts that element's sites, in the structure's order.", "The formation energy is relative to graphite, H₂ molecules, O₂ molecules and N₂ molecules.", "Our list of phases has no other structure of this formula, so none was compared.", "In a crystal of molecules, the gap in r²SCAN+rVV10 was typically 35 to 45% narrower than by G₀W₀ in our tests."], "values": {"formation_energy_eV_per_atom": -0.197, "energy_above_hull_meV_per_atom": 226, "cohesive_energy_eV_per_atom": 4.63, "band_gap_eV": 2.06, "gap_is_direct": false, "least_direct_gap_eV": 2.08, "density_g_per_cm3": 1.41, "volume_Å3_per_atom": 8.44, "magnetic_order": "none", "covalent_groups_of_non_metals_per_formula_unit": {"C12H17N3O3": 1}, "dimensions_of_bonding": 0, "is_polar": false, "nearest_neighbours_Å": {"H–N": 1.02, "C–H": 1.08, "C–O": 1.23, "O–N": 1.24, "C–N": 1.35}, "neighbours": {"C1": "2 H at 1.09 and 1.10 Å (107° apart), 1 N at 1.45 Å and 1 C at 1.52 Å (N–C–C 110°)", "C2 and C3": "2 H at 1.09 to 1.10 Å (106 to 107° apart) and 2 C at 1.52 Å (C–C–C 111 to 114°)", "C4, C7 and C11": "1 N at 1.35 to 1.43 Å and 2 C at 1.37 to 1.43 Å", "C5, C8 and C12": "1 H at 1.08 Å and 2 C at 1.37 to 1.41 Å (C–C–C 120 to 121°)", "C6": "1 O at 1.23 Å, 1 N at 1.36 Å and 1 C at 1.50 Å", "C9 and C10": "3 H at 1.09 Å and 1 C at 1.50 to 1.52 Å", "H1, H2, H4, H5, H6, H7, H8, H9, H10, H11, H13, H14, H15, H16 and H17": "1 C at 1.08 to 1.10 Å", "H3 and H12": "1 N at 1.02 Å, facing 1 O at 1.95 to 2.00 Å (N–H···O 146 to 155°)", "O1 and O3": "1 N at 1.24 Å", "O2": "1 C at 1.23 Å", "N1 and N3": "1 H at 1.02 Å and 2 C at 1.35 to 1.45 Å (C–N–C 124 to 125°)", "N2": "2 O at 1.24 Å (122° apart) and 1 C at 1.43 Å"}, "lowest_mixture_of_other_formulas": [{"formula": "NH3·H2O", "space_group": "Pbca", "share_of_atoms": 0.6, "formation_energy_eV_per_atom": -0.675}, {"formula": "C", "share_of_atoms": 0.329}, {"formula": "CH4", "space_group": "I-43m", "share_of_atoms": 0.071, "formation_energy_eV_per_atom": -0.258, "structure_is_from": "the Materials Project"}], "energy_above_that_mixture_meV_per_atom": 226}, "structure": {"cell": {"a": 4.829, "b": 10.752, "c": 11.828, "alpha": 75.87, "beta": 82.61, "gamma": 88.3}, "sites": [["C", "2i", 0.0297, 0.0377, 0.2222], ["C", "2i", 0.111, 0.9897, 0.3453], ["C", "2i", 0.3242, 0.882, 0.3503], ["C", "2i", 0.3038, 0.8054, 0.8727], ["C", "2i", 0.3059, 0.8648, 0.9669], ["C", "2i", 0.3181, 0.398, 0.2892], ["C", "2i", 0.344, 0.2812, 0.9546], ["C", "2i", 0.3493, 0.3462, 0.0432], ["C", "2i", 0.3746, 0.4909, 0.3596], ["C", "2i", 0.3889, 0.8195, 0.474], ["C", "2i", 0.475, 0.6949, 0.8725], ["C", "2i", 0.4787, 0.8223, 0.052], ["H", "2i", 0.0767, 0.0434, 0.5933], ["H", "2i", 0.0777, 0.0392, 0.8007], ["H", "2i", 0.1079, 0.7909, 0.735], ["H", "2i", 0.2173, 0.0623, 0.1581], ["H", "2i", 0.1708, 0.9458, 0.9715], ["H", "2i", 0.2471, 0.8089, 0.3117], ["H", "2i", 0.1966, 0.0696, 0.3726], ["H", "2i", 0.208, 0.7675, 0.5279], ["H", "2i", 0.2174, 0.4289, 0.0453], ["H", "2i", 0.2587, 0.4619, 0.4472], ["H", "2i", 0.2941, 0.584, 0.3158], ["H", "2i", 0.2688, 0.5982, 0.7743], ["H", "2i", 0.4036, 0.4996, 0.6348], ["H", "2i", 0.4492, 0.8909, 0.5183], ["H", "2i", 0.5167, 0.9201, 0.2948], ["H", "2i", 0.4795, 0.8679, 0.1238], ["H", "2i", 0.4388, 0.2483, 0.5283], ["O", "2i", -0.0013, 0.4131, 0.8764], ["O", "2i", 0.0839, 0.3517, 0.2964], ["O", "2i", 0.1597, 0.2659, 0.7887], ["N", "2i", 0.1528, 0.8519, 0.7837], ["N", "2i", 0.1579, 0.3223, 0.8684], ["N", "2i", 0.4605, 0.6278, 0.7845]], "relaxed_in": "r²SCAN+rVV10", "before_relaxation": {"source": "a measured one from the Crystallography Open Database", "space_group": "P-1", "cell": {"a": 4.874, "b": 11.002, "c": 12.335, "alpha": 76.14, "beta": 82.27, "gamma": 86.99}, "sites": [["C", "2i", 0.0226, 0.0364, 0.2263], ["C", "2i", 0.12, 0.9918, 0.341], ["C", "2i", 0.3049, 0.8754, 0.349], ["C", "2i", 0.306, 0.8071, 0.8661], ["C", "2i", 0.3088, 0.8669, 0.9549], ["C", "2i", 0.3117, 0.3966, 0.2855], ["C", "2i", 0.352, 0.2785, 0.9664], ["C", "2i", 0.3555, 0.3433, 0.0497], ["C", "2i", 0.3642, 0.486, 0.3556], ["C", "2i", 0.3886, 0.8209, 0.4647], ["C", "2i", 0.4757, 0.698, 0.8682], ["C", "2i", 0.4759, 0.8242, 0.038], ["H", "2i", 0.0399, 0.0262, 0.6022], ["H", "2i", 0.0758, 0.0302, 0.79], ["H", "2i", 0.14, 0.805, 0.734], ["H", "2i", 0.182, 0.0562, 0.1694], ["H", "2i", 0.1949, 0.9369, 0.9574], ["H", "2i", 0.209, 0.812, 0.3267], ["H", "2i", 0.2209, 0.0581, 0.3565], ["H", "2i", 0.2284, 0.789, 0.5159], ["H", "2i", 0.2438, 0.4144, 0.0498], ["H", "2i", 0.274, 0.457, 0.4309], ["H", "2i", 0.292, 0.5677, 0.3233], ["H", "2i", 0.305, 0.6, 0.784], ["H", "2i", 0.4402, 0.5098, 0.6429], ["H", "2i", 0.469, 0.885, 0.4907], ["H", "2i", 0.4711, 0.8959, 0.2959], ["H", "2i", 0.473, 0.8641, 0.0966], ["H", "2i", 0.478, 0.2458, 0.5388], ["O", "2i", 0.0135, 0.4117, 0.886], ["O", "2i", 0.0834, 0.3531, 0.2916], ["O", "2i", 0.1702, 0.2633, 0.8063], ["N", "2i", 0.1577, 0.854, 0.779], ["N", "2i", 0.1685, 0.3207, 0.881], ["N", "2i", 0.4653, 0.6295, 0.7835]]}}, "measured": ["Measured at 193 K: a = 4.874 Å, b = 11.002 Å, c = 12.335 Å, α = 76.14°, β = 82.27° and γ = 86.99° (Clark et al., Acta Crystallographica C, 2000; COD 2010700). The relaxed volume is 7.2% smaller. In the measured cell, the relaxed fractional coordinates put every atom but H within 0.23 Å of its measured place, and every H within 0.37 Å. A measured place of H is often rough, above all where it was found with X-rays, which hardly see H and put it too near the atom that it is bonded to."], "notes_on_the_results": {"notes": ["DFT reaches this structure both by itself and after a learned potential has taken the relaxation's first steps. No distortion of lower symmetry was looked for, except any that an order of spins or orbitals brings, so the crystal may be unstable against one.", "Its volume ends 7% smaller than in the measured structure from which it began. The calculation leaves out thermal and zero-point expansion.", "The strongest bonds, judged by their lengths, form separate C₁₂H₁₇O₃N₃ groups, and the shortest contact between those is H–O at 1.95 Å. Between atoms other than H it is O–O at 2.89 Å.", "No moments survive from a start with parallel spins.", "The band gap is indirect, from a point near k = (0.33, 0.29, 0.12) to the zone-boundary point k = (0.5, −0.5, 0). At their nearest, the two edges' k-points lie 0.28 Å⁻¹ apart. The least direct gap lies at the zone-boundary point k = (0.5, −0.5, 0). Here k is in the reciprocal axes of the conventional cell."]}, "run_times": {"relaxation_and_ground_state": ["The learned potential PET-MAD, first guess at the structure, which DFT may not use (70 atoms): 77 s on 4 vCPUs (AMD EPYC).", "r²SCAN+rVV10 single point, 2 runs (70 atoms, 16 k-points, spin-polarised): 17 to 18 s each on 16 vCPUs (AMD EPYC).", "r²SCAN+rVV10 relaxation, 4 runs (70 atoms): from 21 s (12 k-points, 11 steps) to 47 s (16 k-points, 17 steps) on 16 vCPUs (AMD EPYC), summing to 1.9 min.", "r²SCAN+rVV10 single point with band energies, 2 runs (70 atoms, 20 k-points): 17 s (bands at 38 k-points) and 21 s (bands at 76 k-points) on 16 vCPUs (AMD EPYC).", "Together these used 56 vCPU-minutes."]}}